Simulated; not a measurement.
{"formula": "KLiPaS3", "space_group": "Cmcm", "property": "refractive index and optical absorption", "method": {"name": "r²SCAN by independent particles, moved to HSE06's gap, without excitons, local fields, phonons or spin–orbit coupling", "program": "dft", "known_error": "We have no test on magnets, and in our tests on 54 other crystals with direct gaps over 1.2 eV, it missed the refractive index measured below the gap by 3% on average."}, "notes": ["Spin–orbit coupling, which is left out, splits a partly filled f shell, and may change the gap and this spectrum markedly.", "The onsets share the error of HSE06's gap. We have no test on such magnets, and in our tests on four magnetic dioxides of actinides HSE06 missed the measured gap by 0.3 eV on average.", "The remaining notes are on the crystal's structure and ground state.", "Few compounds of Pa have been made, so a missing competing phase is likelier than usual.", "A partly filled 5f shell has several states in r²SCAN, and a calculation can end in one that is up to 0.1 eV per atom above the lowest, with another gap and another ranking of the magnetic orders.", "r²SCAN puts the filled 5f levels of protactinium too high and the empty ones too low, so the real gap may be much wider than r²SCAN's.", "With spin–orbit coupling a gap in r²SCAN is usually too narrow, so it needn't be nearer the real one than the gap without.", "r²SCAN can choose the wrong magnetic order, or give one to a crystal that really has none."], "caution": "Some of these results are doubtful; see the notes after them.", "structure": {"cell": {"a": 4.131, "b": 13.732, "c": 10.638}, "sites": [["K", "4c", 0, 0.2599, 0.25], ["Li", "4c", 0, 0.5358, 0.25], ["Pa", "4a", 0, 0, 0], ["S", "4c", 0, 0.9429, 0.25], ["S", "8f", 0, 0.3759, 0.5571]], "relaxed_in": "r²SCAN", "starting_structure": "a calculated one from the Open Quantum Materials Database"}, "values": {"refractive_index_at_long_wavelengths": 2.09, "electronic_permittivity": 4.35, "refractive_index_at_589_nm": 2.17, "refractive_index_at_589_nm_by_polarisation": {"along a": 2.26, "along b": 2.05, "along c": 2.19}, "birefringence_at_long_wavelengths": 0.176, "birefringence_at_589_nm": 0.21, "abbe_number": null, "onset_of_direct_absorption_at_1_per_μm_eV": 2.44, "onset_above_band_gap_eV": 0.05, "onset_of_direct_absorption_at_10_per_μm_eV": 4.95, "direct_absorption_at_589_nm_per_μm": 0, "efficiency_of_an_ideal_solar_cell_0.5_μm_thick_by_direct_absorption_percent": 10.4}, "ground_state": {"method": "r²SCAN", "program": "dft", "energy_above_hull_meV_per_atom": 0, "magnetic_order": "antiferromagnetic"}, "notes_on_the_results": {"notes": ["Every transition is moved up by 1.56 eV, which makes the least direct gap 2.41 eV, as in HSE06. That is also its band gap, to within 0.02 eV.", "The transition across r²SCAN's least direct gap is forbidden or nearly so: its Kane energy 2|p|²/m is under 0.01 eV. The first transition at that point whose mean Kane energy is 1 eV or more lies 3.06 eV higher.", "Some polarisation reaches 1 per μm at 2.41 eV, and at 2.78 eV all of them do, a spread of 0.37 eV. By axis, it is first reached at 2.44 eV along a, 2.78 eV along b and 2.41 eV along c. In between, the strongest absorption falls back to 0.63 per μm, at 2.59 eV.", "Up to 9 eV, the mean ε₂, smoothed by 0.1 eV, has peaks of 0.46 at 2.9 eV, 0.31 at 3.7 eV, 6.8 at 5.7 eV and 5.9 at 7.2 eV.", "The mean index rises by 0.0721 from 656 to 486 nm, for an Abbe number of 16.3, which doesn't count, since the crystal absorbs at or near those wavelengths.", "Sunlight (AM1.5G) offers 7.6 mA/cm² above the band gap of 2.39 eV, of which a film 500 nm thick on a mirror, with no reflection at its front, absorbs 5.4. With only the radiative loss of a perfect absorber with that gap, a film's efficiency would be 10.4%. That is as uncertain as the absorption near the edge.", "The shift exceeds the gap that it corrects, so the strength of the absorption near the edge is uncertain. Where that absorption is strong, the index is uncertain too, even at long wavelengths. In a magnet one shift for all transitions is crude, and those within an ion's own shell, which colour many such crystals, are missing. With Pa, spin–orbit coupling could lower the edge by anything from almost nothing to about 1.2 eV, and no value from this spectrum is corrected for that. If p, d or f levels of Pa form a band edge, spin–orbit coupling mixes them, which can brighten a weak or forbidden transition, though not one that parity forbids, and can shrink the spread between polarisations. r²SCAN misplaces the f levels of Pa, so the transitions from or to them are unreliable.", "The remaining notes are on the crystal's structure and ground state.", "The ground state's moments on protactinium are the spins alone, without the orbital moments that spin–orbit coupling brings. The real moments on protactinium, and their order, may be quite different, or they may vanish."]}, "run_times": {"this_property": ["HSE06 single point with band energies, 2 runs (24 atoms, 12 k-points, bands at 8 k-points, spin-polarised): 7.9 to 12 min each on 32 vCPUs (Intel Xeon).", "PBEsol+U single point, with its SCF unconverged (24 atoms, 4 k-points, spin-polarised): 72 s on 4 vCPUs (Intel Xeon).", "PBEsol+U single point, 2 runs (24 atoms, 4 k-points, spin-polarised): 19 s to 1.8 min each on 4 vCPUs (Intel Xeon).", "PBEsol+U search for the lowest filling of the orbitals (24 atoms, 4 k-points, spin-polarised, light settings): 5.1 min on 4 vCPUs (Intel Xeon).", "r²SCAN single point with independent-particle optics, 2 runs (24 atoms, 72 k-points, spin-polarised): 30 s (1 k-point for the optics, 84 empty bands) and 1.7 h (158 empty bands, k·p interpolation between the k-points) on 16 vCPUs.", "Together these used 38 vCPU-hours."]}}